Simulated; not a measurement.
{"formula": "AgAlSiTe4", "space_group": "I-4", "property": "Seebeck coefficient against doping and temperature", "of": {"carriers": "electrons"}, "method": {"name": "Boltzmann equation at a constant relaxation time, on HSE06's bands with spin–orbit coupling, as our own script fitted them to its levels and r²SCAN's", "program": "The DFT code and BoltzTraP2 26.3.1", "known_error": "In our only tests with gaps over 1 eV in r²SCAN, on three oxides and TiCoSb, whose gaps reach 2.2 eV, it fell short of all 14 measured coefficients, typically by a third."}, "notes": ["BoltzTraP2 interpolated the bands from 186 k-points that symmetry leaves distinct, and misses further points near the edges by about 1 meV.", "Each mass is that of one parabolic band with as many electrons and the same conductivity or Seebeck coefficient.", "The values without an axis are for grains of all orientations side by side.", "While one sign of carrier conducts, the coefficient depends on how the relaxation time changes with energy, and not on its length. The second set of values has scattering in proportion to the density of states, which in doped crystals missed measurements by more, nearly always falling short, and sometimes had the wrong sign.", "Doping only moves the Fermi level in the static crystal's bands, which is crude at 10²¹ per cm³. Phonon drag and polarons are left out, and whether the crystal can be so doped or so heated isn't calculated.", "The remaining notes are on the crystal's structure and ground state.", "r²SCAN+rVV10 puts Cu's and Ag's filled d levels too high, so such a compound's gap is typically 0.6 to 1.1 eV too narrow, and can close.", "With spin–orbit coupling a gap in r²SCAN+rVV10 is usually too narrow, so it needn't be nearer the real one than the gap without."], "caution": "Some of these results are doubtful; see the notes after them.", "values": {"net_doping_per_cm3": [1e+18, 1e+19, 1e+20, 1e+21], "seebeck_coefficient_microvolt_per_K": {"300 K": [-396, -206, -67, null], "600 K": [-490, -295, -125, -58], "900 K": [-550, -354, -174, -80]}, "seebeck_coefficient_with_scattering_by_density_of_states_microvolt_per_K": {"300 K": [-343, -159, -35, null], "600 K": [-432, -238, -74, 25], "900 K": [-484, -288, -107, 18]}, "seebeck_coefficient_by_axis_microvolt_per_K": {"a": {"300 K": [-396, -206, -67, null], "600 K": [-489, -294, -124, -64], "900 K": [-550, -353, -174, -87]}, "c": {"300 K": [-396, -207, -68, null], "600 K": [-491, -296, -126, -50], "900 K": [-551, -354, -174, -71]}}, "conductivity_over_relaxation_time_1e18_per_ohm_m_s": {"300 K": [0.059, 0.58, 5.1, null], "600 K": [0.054, 0.53, 4.9, 30], "900 K": [0.049, 0.48, 4.5, 28]}, "conductivity_over_relaxation_time_by_axis_1e18_per_ohm_m_s": {"a": {"300 K": [0.048, 0.47, 4.2, null], "600 K": [0.044, 0.44, 3.9, 24], "900 K": [0.04, 0.39, 3.6, 23]}, "c": {"300 K": [0.08, 0.79, 7.0, null], "600 K": [0.074, 0.73, 6.7, 40], "900 K": [0.067, 0.66, 6.1, 38]}}, "undoped_seebeck_coefficient_microvolt_per_K": {"900 K": -154}, "undoped_seebeck_coefficient_with_scattering_by_density_of_states_microvolt_per_K": {"900 K": -532}, "undoped_seebeck_coefficient_by_axis_microvolt_per_K": {"a": {"900 K": -33}, "c": {"900 K": -334}}, "undoped_conductivity_over_relaxation_time_1e18_per_ohm_m_s": {"900 K": 0.00029}, "undoped_conductivity_over_relaxation_time_by_axis_1e18_per_ohm_m_s": {"a": {"900 K": 0.00026}, "c": {"900 K": 0.00035}}, "undoped_carriers_of_each_sign_per_cm3": {"900 K": 3500000000000000.0}, "fermi_level_above_the_conduction_band_bottom_eV": {"300 K": [-0.05, 0.01, 0.15, null], "600 K": [-0.17, -0.04, 0.13, 0.49], "900 K": [-0.3, -0.12, 0.1, 0.46]}, "conductivity_mass_in_electron_masses": {"300 K": [0.48, 0.49, 0.55, null], "600 K": [0.52, 0.53, 0.58, 0.95], "900 K": [0.58, 0.58, 0.63, 1.0]}, "seebeck_mass_in_electron_masses": {"300 K": [0.47, 0.47, 0.5, null], "600 K": [0.49, 0.49, 0.51, 0.98], "900 K": [0.52, 0.52, 0.55, 0.92]}, "highest_power_factor_over_relaxation_time_1e10_W_per_m_K2_s": {"300 K": 2.8, "600 K": 10, "900 K": 18}, "doping_at_that_power_factor_per_cm3": {"300 K": 3e+19, "600 K": 1e+21, "900 K": 1e+21}, "seebeck_coefficient_at_that_power_factor_microvolt_per_K": {"300 K": -133, "600 K": -58, "900 K": -80}, "with_a_coefficient_of_at_least_100_microvolt_per_K": {"highest_power_factor_over_relaxation_time_1e10_W_per_m_K2_s": {"600 K": 7.6, "900 K": 15}, "doping_at_that_power_factor_per_cm3": {"600 K": 8e+19, "900 K": 4e+20}, "seebeck_coefficient_at_that_power_factor_microvolt_per_K": {"600 K": -136, "900 K": -100}}, "gap_of_these_bands_eV": 1.54}, "structure": {"cell": {"a": 6.102, "c": 11.409}, "sites": [["Ag", "2a", 0, 0, 0], ["Al", "2c", 0, 0.5, 0.25], ["Si", "2b", 0, 0, 0.5], ["Te", "8g", 0.2169, 0.2472, 0.6352]], "relaxed_in": "r²SCAN+rVV10", "starting_structure": "a calculated one, made by putting other elements into a structure from the Materials Project or the Crystallography Open Database and relaxing it with the learned potential PET-OMat"}, "ground_state": {"method": "r²SCAN+rVV10", "program": "dft", "energy_above_hull_meV_per_atom": 0, "magnetic_order": "none"}, "notes_on_the_results": {"notes": ["The bands are r²SCAN's, corrected by a fit to HSE06's own levels at 53 k-points. Near the edges the fit misses a point that is left out of it by about 2 meV, on average.", "The bands have a gap of 1.54 eV, against a gap of 1.17 eV in r²SCAN with spin–orbit coupling.", "Within 0.3 eV of their bottom, the conduction bands have minima at the zone-boundary point k = (0, 0, 1) (one valley). Here k is in the reciprocal axes of the conventional cell. Valleys with a barrier of under 15 meV between them count as one.", "The undoped values hang on the gap, and the coefficient above all on the assumption that electrons and holes have the same relaxation time. At 900 K they hold only for a perfect crystal, since a real one's defects can outnumber so few carriers. At 300 and 600 K the gap is too wide for the sums to give them.", "A null Seebeck coefficient at one doping is where the Fermi level would lie over 0.5 eV beyond the gap, which wasn't calculated.", "The highest power factor is sought among the dopings of 10¹⁷ to 10²¹ per cm³ that give the coefficient the carriers' own sign, and leave the Fermi level within 0.5 eV of the gap. At 600 and 900 K it is still rising at one of those limits. At 600 and 900 K its coefficient is under 100 μV/K in size, so the carriers' own conduction of heat would leave a poor thermoelectric."]}, "run_times": {"this_property": ["r²SCAN single point, 2 runs (7 atoms): 11 s (4×4×4 k-mesh) and 13 s (200 k-points) on 4 vCPUs (AMD EPYC).", "r²SCAN single point with band energies, 2 runs (7 atoms, 4×4×4 k-mesh): 15 s (bands at 37 k-points) and 17 s (bands at 62 k-points) on 4 vCPUs (AMD EPYC).", "r²SCAN+SOC single point with band energies, 3 runs (7 atoms, 4×4×4 k-mesh): from 14 s (bands at 34 k-points) to 36 s (bands at 137 k-points) on 16 vCPUs (AMD EPYC), summing to 73 s.", "r²SCAN+SOC single point with band energies (7 atoms, 4×4×4 k-mesh, bands at 5 k-points): 21 s on 4 vCPUs (AMD EPYC).", "Gaussian-process model of a hybrid's correction to the bands, 3 runs: 1 s each on 4 vCPUs (Intel Xeon), summing to 3 s.", "HSE06+SOC single point with band energies, 2 runs (7 atoms, 16 k-points, light settings): 1.9 min (bands at 20 k-points) and 2.3 min (bands at 28 k-points) on 16 vCPUs (AMD EPYC).", "BoltzTraP2, band interpolation and Boltzmann transport (7 atoms, 14 bands, 186 irreducible k-points): 5 s on 4 vCPUs (Intel Xeon).", "BoltzTraP2, band interpolation and search for valleys (7 atoms, 14 bands, 186 irreducible k-points): 2 s on 4 vCPUs (Intel Xeon).", "Together these used 92 vCPU-minutes."]}}